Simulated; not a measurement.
{"formula": "Sc2AuZn16", "space_group": "R3m", "property": "orbital make-up of the electronic states", "method": {"name": "r²SCAN, with Löwdin's projections of the states", "program": "our DFT code", "known_error": "In our tests on 61 crystals, our DFT code and VASP agreed within 0.05 eV on a centre and 1 point on a share nine times in ten, but another choice of orbitals often changes a share by 10 to 60% of itself, and typically moves a centre by 0.1 eV, or by 0.3 for an early metal's d and 0.7 for a metal's p."}, "notes": ["Our DFT code projects the states on free atoms' orbitals, made orthogonal by Löwdin's method, and our own script averages over energy, so counts and shares are approximate.", "A shell's centre is the mean energy of the middle 80% of its filled states, over all its element's atoms, and its marks are the means around their 10% and 90% points. Its count includes its share of the bonds, so a formally empty shell has one too.", "In our tests against measurement (in arXiv:1505.05245 and arXiv:2007.11150), r²SCAN put the d states of Zn and Cd 1.6 to 3.2 eV too high.", "Energies are from the Fermi level, and states are counted down to −12 eV, or −17 for Sc 3d and Zn 3d. A shell may have gaps between its marks, so its centre is a mean and needn't be a level. Weight in a distant band can pull a mark far out, and the centre too.", "Densities of states are of both spins, and are converged to about 5%, except beside narrow peaks and in dips. Those at the Fermi level are averaged over about 0.1 eV, so beside a steep edge they take in its tail.", "The d shell of Sc is wide enough to take in part of the neighbours' states, so its weight in the filled states and at the Fermi level can be too high.", "These states are calculated without spin–orbit coupling, which would split Au 5d."], "caution": "Some of these results are doubtful; see the notes after them.", "values": {"filled_shells": {"Sc 3d": {"electrons_per_atom": 2.3, "centre_eV": -1.6, "lower_mark_eV": -5.7, "upper_mark_eV": -0.2}, "Au 5d": {"electrons_per_atom": 9.8, "centre_eV": -5.17, "lower_mark_eV": -7.1, "upper_mark_eV": -3.8}, "Zn 3d": {"electrons_per_atom": 10.0, "centre_eV": -7.86, "lower_mark_eV": -8.6, "upper_mark_eV": -7.2}}, "states_at_the_fermi_level_per_eV_per_atom": 0.28, "mean_states_per_eV_per_atom_in_ranges_from_the_fermi_level": {"−1.5 to 0 eV": 0.33, "−0.3 to 0 eV": 0.32, "0 to 0.3 eV": 0.27, "0 to 1.5 eV": 0.26}, "shares_at_the_fermi_level_percent": {"Sc 3d": 38, "Zn 3d": 2, "Au 5d": 1, "the rest": 59}, "states_at_the_fermi_level_per_eV_per_atom_of_its_element": {"Sc 3d": 1.02, "Au 5d": 0.052, "Zn 3d": 0.006}}, "structure": {"cell": {"a": 8.767, "c": 12.89}, "sites": [["Sc", "3a", 0, 0, 0], ["Sc", "3a", 0, 0, 0.33], ["Au", "3a", 0, 0, 0.5631], ["Zn", "3a", 0, 0, 0.7701], ["Zn", "9b", 0.1607, 0.8393, 0.1515], ["Zn", "9b", 0.1687, 0.8313, 0.4993], ["Zn", "9b", 0.1723, 0.8277, 0.8469], ["Zn", "18c", 0.0312, 0.3639, 0.3323]], "relaxed_in": "r²SCAN", "starting_structure": "a calculated one from the Alexandria database"}, "ground_state": {"method": "r²SCAN", "program": "our DFT code", "energy_above_hull_meV_per_atom": 2, "magnetic_order": "none"}, "notes_on_the_results": {"notes": ["Within 1.5 eV of the Fermi level the density of states, per eV and atom and averaged over about 0.1 eV, is highest (0.49) at the upper end of that range. Within 1.5 eV of the Fermi level it is lowest (0.20) at +0.40 eV.", "The rest of the states lies in shells that aren't named, such as most elements' outer s, or in no orbital, as between the atoms. At the Fermi level it is so large that the named shells are a poor description. Most metals' empty p shells aren't projected on, so their neighbours' counts and shares take in part of that weight."]}, "run_times": {"this_property": ["Our DFT code, r²SCAN single point with density of states (19 atoms, 6×6×6 k-mesh, 10×10×10 k-mesh for the density of states): 68 s on 16 vCPUs (AMD EPYC)."]}}